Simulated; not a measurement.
{"formula": "RuRh4Pt4", "space_group": "I4/mmm", "property": "Bader charges", "method": {"name": "r²SCAN, with Bader's analysis of the density", "program": "our DFT code", "known_error": "In our tests on over 100 crystals, our DFT code's and VASP's mean charges of an element differed by 0.01 e in the median, and by about 0.3 e at most, in perchlorates, where our DFT code's match a calculation with all the electrons."}, "notes": ["A Bader charge is not an oxidation state: in a salt it's usually smaller, and in an alloy it also counts how the atoms share the space.", "Our own script averages the atoms' charges, and gives any maximum of the density on a bond between two like atoms of a non-metal or metalloid to those atoms.", "Electrons between the atoms, as in an electride, count as an atom's unless the density has a maximum there.", "The values leave out spin–orbit coupling.", "The remaining notes are on the crystal's structure and ground state.", "The magnetic orders were compared without spin–orbit coupling, which is strong on Ru, and can change which is lowest.", "r²SCAN can give a metal moments that are too large, or that the real one lacks, and can choose the wrong order."], "caution": "The crystal's structure or ground state is in some doubt; see the notes after the results.", "structure": {"cell": {"a": 8.211, "c": 3.85}, "sites": [["Ru", "2a", 0, 0, 0], ["Rh", "8h", 0.3385, 0.3385, 0], ["Pt", "8i", 0.3273, 0, 0]], "relaxed_in": "r²SCAN", "starting_structure": "a calculated one from the Alexandria database"}, "values": {"mean_charges_e": {"Ru": 0.42, "Rh": 0.13, "Pt": -0.23}, "mean_basin_volumes_Å3": {"Ru": 12.9, "Rh": 13.5, "Pt": 15.7}}, "ground_state": {"method": "r²SCAN", "program": "our DFT code", "energy_above_hull_meV_per_atom": 8, "magnetic_order": "ferromagnetic", "kind_of_order_is_decided_in_this_method": false}, "notes_on_the_results": {"notes": ["The remaining notes are on the crystal's structure and ground state.", "The magnetic order is undecided, since the lowest states are too close to rank with confidence."]}, "run_times": {"this_property": ["Our DFT code, r²SCAN single point with Bader charges (9 atoms, 1,536 k-points, spin-polarised): 67 s on 16 vCPUs (AMD EPYC)."]}}